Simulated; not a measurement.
{"formula": "LaMg2Ni", "space_group": "Cmcm", "property": "phonon-limited electrical resistivity", "method": {"name": "Harmonic phonons and their coupling to the electrons by linear response in r²SCAN, without spin–orbit coupling, and then the Boltzmann equation, whose result our own script scales to the converged plasma energy", "program": "dft", "known_error": "In our tests it gave 0.35 to 1.6 times the measured resistivities of 37 compounds, and typically 0.85 times."}, "notes": ["The mesh of phonons stands for a supercell 13 Å wide. The electrons' smearing of 0.4 eV, with which the phonons were calculated, can hide a weak charge-density wave. For the sums over the Fermi surface, the phonons and their coupling were interpolated onto a much denser mesh.", "The resistivity that is given without an axis is the inverse of the conductivity's mean over directions, the mean free path is a mean too, and the plasma energy a root mean square.", "Spin fluctuations are left out, and if they are strong here they would add to the resistivity.", "In our tests on 20 superconductors, λ in r²SCAN was typically 1.5 times the value inferred from experiment."], "caution": "Some of these results are doubtful; see the notes after them.", "structure": {"cell": {"a": 4.308, "b": 10.076, "c": 8.223}, "sites": [["La", "4c", 0, 0.0549, 0.25], ["Mg", "8f", 0, 0.3425, 0.0546], ["Ni", "4c", 0, 0.7818, 0.25]], "relaxed_in": "r²SCAN", "starting_structure": "a measured one from the Crystallography Open Database"}, "values": {"resistivity_300K_microohm_cm": 55, "resistivity_by_axis_300K_microohm_cm": {"a": 36, "b": 110, "c": 56}, "resistivity_rise_300K_percent_per_K": 0.35, "resistivity_77K_microohm_cm": 11, "resistivity_of_8nm_wire_along_best_of_three_axes_300K_microohm_cm": 48, "current_weighted_mean_free_path_300K_nm": 4.0, "drude_lifetime_300K_fs": 8.7, "electronic_thermal_conductivity_by_wiedemann_franz_300K_W_per_m_K": 13, "plasma_energy_eV": 3.2, "plasma_energy_by_axis_eV": {"a": 4.0, "b": 2.3, "c": 3.0}, "root_mean_square_fermi_speed_1e6_m_per_s": 0.36, "states_of_both_spins_at_fermi_level_per_eV_per_atom": 0.68, "electron_phonon_coupling_lambda": 0.53, "transport_electron_phonon_coupling": 0.56, "phonon_energy_below_which_half_of_the_transport_coupling_lies_meV": 9.2, "phonon_energy_below_which_half_of_the_resistivity_at_77K_lies_meV": 8.6}, "ground_state": {"method": "r²SCAN", "program": "dft", "energy_above_hull_meV_per_atom": 0, "magnetic_order": "none"}, "notes_on_the_results": {"notes": ["The density of states is averaged over much less than 0.1 eV, and a mean over that range differs from it.", "In μΩ cm, the resistivity is 1207 times the transport coupling, λ_tr, over the square of the plasma energy in eV, times 0.98 for how fully 300 K excites the phonons, and times 0.85 for the rest: the current favours the states that scatter least, and the bands change within kT of the Fermi level. The rise with temperature and the value at 77 K are by Ziman's formula, which at 77 K lay 10 to 80% above the full Boltzmann equation in our tests.", "The wire is a square one along a, the best of three directions at right angles, whose walls scatter every electron diffusely. Wires in other directions may differ: in our two tests on cubic metals, they gave up to 7% more in NiAl, and about twice as much in ReO₃.", "The mean free path isn't scaled to the converged plasma energy, and its convergence with the mesh for the Fermi surface wasn't checked. With an eighth of the points on the mesh for the Fermi surface, the resistivity comes out 1% lower, and changes by up to 4% along single directions, and the wire's differs by under 1%. The density of states on the mesh for the Fermi surface is 4% above the converged one, so λ is probably about as much too high. The figure that is given for the states at the Fermi level is the converged one, and not the mesh's. The phonons' own mesh wasn't refined. At q = (0, 0, 0.5), q = (0, 1, 0.5) and q = (0.5, 0.5, 0) in the reciprocal axes of the cell that is given, where a distortion would double the primitive cell, the phonons are merely interpolated, so an instability there could be missed."]}, "run_times": {"this_property": ["r²SCAN single point, 2 runs (8 atoms): 7 s (72 k-points) and 21 s (540 k-points) on 4 vCPUs (AMD EPYC).", "r²SCAN relaxation (8 atoms, 240 k-points, 2 steps): 8 s on 16 vCPUs (AMD EPYC).", "r²SCAN DFPT electron–phonon coupling with its ground state, Boltzmann resistivity and Eliashberg equations (8 atoms, 324 k-points, 12-point q-mesh, 6,144-point fine k- and q-mesh): 64 min on 60 vCPUs (Intel Xeon).", "Together these used 64 vCPU-hours."]}}